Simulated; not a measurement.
{"formula": "Ca3Fe2Ge3O12", "space_group": "Ia-3d", "property": "dielectric response", "method": {"name": "r²SCAN+U (U = 2.5 eV on Fe) finite displacements for the vibrations and the Born charges, by forces and Berry phases, and HSE06 perturbation theory for the electronic permittivity, at 0 K, in its magnetic order and averaged over that order's domains", "program": "dft", "known_error": "In our tests of this method on magnetic insulators in which HSE06 gave a value, most of them with a U, the electronic permittivity was typically 5% from the measured one (12 crystals, whose mean errors reached 10%), and the static one typically 7% (15, many measured at room temperature, whose mean errors reached 21%)."}, "notes": ["Perturbation theory here doesn't take r²SCAN with spin, so the electronic permittivity is HSE06's, on the same structure.", "The indices and the reflectance, at normal incidence, hold well below the gap and above the vibrations, and the polarisability is by Clausius and Mossotti's relation.", "Tensors have x along a and y in the plane of a and b, and a Born tensor is that of the atom at its site's listed position, with a row for each direction of the field.", "The listed frequencies are harmonic, at Γ and transverse, with each degenerate set given once. Stability away from Γ wasn't calculated.", "The remaining notes are on the crystal's structure and ground state.", "In our tests on oxides, the gap in r²SCAN with a U missed measured ones by 0.5 eV on average, and was about as often too wide as too narrow.", "r²SCAN+U can choose the wrong magnetic order, or give one to a crystal that really has none."], "structure": {"cell": {"a": 12.339}, "sites": [["Ca", "24c", 0.125, 0, 0.25], ["Fe", "16a", 0, 0, 0], ["Ge", "24d", 0.375, 0, 0.25], ["O", "96h", 0.0341, 0.9485, 0.8477]], "relaxed_in": "r²SCAN+U (U = 2.5 eV on Fe)", "starting_structure": "a measured one from the Crystallography Open Database"}, "values": {"static_permittivity": 11.6, "electronic_permittivity": 3.72, "ionic_permittivity": 7.86, "refractive_index": 1.93, "principal_refractive_indices": [1.929, 1.929, 1.929], "birefringence": 0.0, "reflectance_below_the_gap": 0.101, "electronic_polarisability_Å3_per_formula_unit": 26.7, "static_permittivity_tensor": [[11.6, 0, 0], [0, 11.6, 0], [0, 0, 11.6]], "electronic_permittivity_tensor": [[3.72, 0, 0], [0, 3.72, 0], [0, 0, 3.72]], "born_charges_e": [{"site": "Ca", "mean": 2.41, "tensor": [[2.49, 0, 0], [0, 2.37, 0.17], [0, 0.17, 2.37]]}, {"site": "Fe", "mean": 3.87, "tensor": [[3.87, -0.42, -0.09], [-0.09, 3.87, -0.42], [-0.42, -0.09, 3.87]]}, {"site": "Ge", "mean": 3.5, "tensor": [[3.73, 0, 0], [0, 3.39, -0.5], [0, 0.5, 3.39]]}, {"site": "O", "mean": -2.12, "tensor": [[-1.95, -0.04, 0.49], [-0.13, -1.66, -0.01], [0.61, 0.13, -2.77]]}], "infrared_active_frequencies_cm-1": [112, 123, 160, 169, 210, 248, 268, 287, 299, 334, 372, 379, 412, 475, 657, 681, 727], "permittivity_that_each_adds": [0.12, 0.01, 0.25, 0.29, 0.05, 0.04, 2.72, 0.04, 0.14, 1.82, 1.18, 0.01, 0.15, 0.0, 0.46, 0.51, 0.06], "other_optical_frequencies_cm-1": [122, 139, 143, 148, 148, 150, 152, 154, 157, 158, 178, 179, 184, 187, 204, 208, 215, 223, 231, 232, 235, 243, 251, 253, 263, 268, 276, 281, 290, 292, 300, 305, 311, 318, 320, 326, 329, 335, 336, 336, 337, 338, 347, 366, 369, 372, 376, 382, 397, 403, 426, 429, 440, 449, 459, 469, 474, 477, 479, 480, 484, 500, 530, 663, 664, 670, 690, 701, 704, 711, 746, 751, 767, 769, 771, 772, 781, 791, 808, 819], "highest_polar_longitudinal_frequency_cm-1": 800}, "measured": ["The measured refractive index is 1.932, for visible light, by grain immersion, on a powder (Swanson et al., NBS Circular 539, 1960).", "An index that is measured with visible or near-infrared light lies above its long-wavelength limit, and the more so the nearer the light is to the gap.", "Measured: refractive index 1.962 (at 589 nm)."], "ground_state": {"method": "r²SCAN+U", "program": "dft", "energy_above_hull_meV_per_atom": 0, "magnetic_order": "antiferromagnetic"}, "notes_on_the_results": {"notes": ["Of the 7.86 that the ions add to the mean permittivity, 2.72 comes from the vibration at 268 cm⁻¹ (kinetic energy 54% Fe, 27% O and 12% Ge), 1.82 from that at 334 cm⁻¹ (51% Ca, 27% O and 15% Fe) and 1.18 from that at 372 cm⁻¹ (78% O and 11% Ge). The lowest vibration that adds 0.1 or more is at 112 cm⁻¹ (46% Ge, 28% Fe and 22% O), and adds 0.12. The polar vibrations' mean frequency, weighted by what each adds and taken over inverse squares, is 280 cm⁻¹.", "The lowest optical vibration's kinetic energy is 46% Ge, 28% Fe and 22% O, and the highest one's 85% O and 15% Ge.", "The structure's symmetry forbids piezoelectricity.", "For comparison, the crystal was relaxed again and calculated wholly in PBEsol, with a U of 3.5 eV on Fe. Its volume there is 0.4% smaller. Its gap on the k-mesh is then 2.16 eV. That gives a mean electronic permittivity of 4.47 and a static one of 13.2, with the lowest vibration at 106 cm⁻¹. That relaxation, and any run in PBEsol with phonons or Berry phases, count in this record's times, but not in its values."]}, "run_times": {"this_property": ["r²SCAN+U finite-difference Γ-point phonons with their ground state (160 atoms, 3×3×3 k-mesh, spin-polarised): 5.4 h on 32 vCPUs (AMD EPYC).", "r²SCAN+U single point with Berry-phase polarisation, 22 runs (160 atoms, 3×3×3 k-mesh, spin-polarised): 58 s to 26 min each on 16 vCPUs, summing to 4.3 h.", "HSE06 single point (160 atoms, 4 k-points, spin-polarised): 3.3 min on 16 vCPUs (AMD EPYC).", "HSE06 DFPT permittivity and Born charges with their ground state (160 atoms, 4 k-points, further k-points of its own for the field's response, spin-polarised): 79 min on 32 vCPUs (Intel Xeon).", "PBEsol+U single point, 2 runs (160 atoms, spin-polarised): 43 s (2×2×2 k-mesh) and 45 s (3×3×3 k-mesh) on 16 vCPUs (AMD EPYC).", "PBEsol+U relaxation (160 atoms, 2×2×2 k-mesh, spin-polarised, 6 steps): 2.0 min on 16 vCPUs (Intel Xeon).", "PBEsol+U single point with band energies, 2 runs (160 atoms, 3×3×3 k-mesh, spin-polarised): 90 s (bands at 7 k-points) and 2.9 min (bands at 4 k-points) on 16 vCPUs.", "PBEsol+U DFPT Γ-point phonons, permittivity and Born charges with their ground state (160 atoms, 3×3×3 k-mesh, further k-points of its own for the field's response, spin-polarised): 57 min on 16 vCPUs (AMD EPYC).", "Together these used 302 vCPU-hours."]}}